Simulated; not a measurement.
{"formula": "Hg2OCl", "space_group": "C2/c", "property": "band gap", "method": {"name": "HSE06, without phonons or spin–orbit coupling, but for the values that name the coupling", "program": "dft", "known_error": "In our tests on 150 semiconductors to which it gave 1 to 4 eV, HSE06 missed the measured gap by 0.3 eV on average, and was up to about 1 eV too narrow in ionic ones."}, "notes": ["HSE06's band edges were sought on its k-mesh, at points where the ground state's bands lie at or near their edges, and where its own levels pointed to a narrower gap. So a place that symmetry doesn't fix is usually taken from those bands, and is only rough.", "The change that spin–orbit coupling makes to the gap is from HSE06 made self-consistent with it.", "Coordinates of k are in the reciprocal axes of the conventional cell."], "values": {"band_gap_eV": 2.88, "gap_type": "indirect", "valence_top_at": "near k = (0.84, 0, −0.17)", "conduction_bottom_at": "near k = (0.2, 0.05, −0.53)", "least_direct_gap_eV": 3.19, "least_direct_gap_at": "near k = (0.25, 0.05, −0.47)", "band_gap_with_spin_orbit_eV": 2.89, "least_direct_gap_with_spin_orbit_eV": 3.19}, "structure": {"cell": {"a": 11.902, "b": 6.576, "c": 9.459, "beta": 106.7}, "sites": [["Hg", "4c", 0.25, 0.25, 0], ["Hg", "4e", 0, 0.6641, 0.25], ["Hg", "8f", 0.0448, 0.22, 0.3921], ["O", "8f", 0.0844, 0.3473, 0.9685], ["Cl", "8f", 0.1867, 0.1458, 0.6381]], "relaxed_in": "r²SCAN+rVV10", "starting_structure": "a calculated one from the Materials Project"}, "ground_state": {"method": "r²SCAN+rVV10", "program": "dft", "energy_above_hull_meV_per_atom": 52, "band_gap_eV": 2.19, "band_gap_with_spin_orbit_eV": 2.18, "magnetic_order": "none"}, "notes_on_the_results": {"notes": ["The remaining notes are on the crystal's structure and ground state.", "The crystal lies 52 meV per atom above another structure of this formula, a measured one (COD 9012342) in space group C2/c too but with its atoms arranged differently."]}, "run_times": {"this_property": ["HSE06 single point with band energies, 2 runs (16 atoms): 19 s (15 k-points, bands at 3 k-points) and 30 s (30 k-points, bands at 7 k-points) on 16 vCPUs (AMD EPYC).", "HSE06+SOC single point with band energies (16 atoms, 15 k-points, bands at 3 k-points): 82 s on 32 vCPUs (AMD EPYC).", "Together these used 57 vCPU-minutes."]}}